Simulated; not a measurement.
{"material": "P3₁21 GeO₂(10-10) on P4/mmm TiAl(101)", "what": "A dielectric film's permittivity, and the inverse capacitance of its ideal interface, calculated in r²SCAN+rVV10", "check_against_measurements": "The interface capacitance from this method failed its check against measurements, so it is only an ideal, abrupt interface's and shouldn't be taken for a real device's. On six measured capacitors it did worse than guessing, being about 60 m²/F too low for two of amorphous Al₂O₃, for which sapphire stood in, and from 7 too low to 9 too high for the others. The permittivities were far better than guessing, but also missed the bars that were set beforehand: the static one through a few crystals with soft modes, and the electronic one narrowly.", "cell": {"method": "Both lattices are from r²SCAN+rVV10 in VASP, and the electrode is strained to fit the film. This is the pair's smallest fit, whose faces needn't be those that would grow. The learned potential PET-MAD, with D3's dispersion, relaxed 32 placings and chose the endings and how the two lie. r²SCAN+rVV10 in our DFT code then relaxed the stack to 0.01 eV/Å, within any symmetry that it nearly had, and with the electrode's last 3 Å held where that potential left it. The DFT runs have no spin. It wasn't searched for unstable modes, and nothing tests whether the two would react.", "film": {"bulk_lattice_lengths_A": [4.927, 4.927, 5.651], "atoms": 45, "thickness_between_outer_atoms_A": 20.1, "plane_at_the_interface_before_relaxing": "2 O"}, "electrode": {"bulk_lattice_lengths_A": [2.806, 2.806, 4.061], "atoms": 20, "thickness_between_outer_atoms_A": 9.3, "plane_at_the_interface_before_relaxing": "2 Ti and 2 Al", "strain_in_the_plane": "+0.7% and −0.2%"}, "shortest_distance_across": "1.98 Å, from the electrode's Al to the film's O"}, "with_frozen_ions": {"method": "r²SCAN+rVV10, with electrons and then holes drawn in by a charged sheet over the film. The ions are frozen.", "program": "our DFT code", "no_value": "The gate changed the filling of the film's own levels by more than our limit, which is 2% of the added carriers, with both electrons and holes. That says nothing of a real stack's leakage, since this functional's gaps are too narrow and the levels may belong to the film's cut faces."}, "bulk_crystal": {"method": "The dielectric response of the film's bulk crystal in r²SCAN+rVV10, along the film's normal, at 0 K and in a fixed cell", "program": "our DFT code", "known_error": "Against measurements, the electronic value was 5% too high on average (41 crystals). The static one was a median of 5% off (43), but up to 60% too high where a mode is soft, and over three times too high in rutile.", "pressure_at_this_lattice_GPa": -0.1, "static_permittivity": 6.02, "electronic_permittivity": 2.99}, "structure": {"about": "As relaxed above. The first 45 atoms are the film's.", "cell_in_the_plane_A": [[4.927, 0.0], [0.0, 5.651]], "symbols": "O Ge O O O Ge Ge O O O Ge O O O Ge Ge O O O Ge O O O Ge Ge O O O Ge O O O Ge Ge O O O Ge O O O Ge Ge O O Ti Al Ti Al Ti Al Ti Al Ti Al Ti Al Ti Al Ti Al Ti Al Ti Al", "positions_A": "3.45 0.36 36.68; 4.14 1.71 35.80; 3.97 3.19 36.70; 0.86 1.27 35.43; 1.71 4.23 35.30; 3.35 4.52 35.76; 0.90 5.48 34.39; 4.20 4.88 34.24; 3.44 2.11 34.24; 1.57 0.34 32.88; 2.64 1.74 32.76; 1.75 3.19 32.40; 3.77 1.30 31.50; 4.44 4.19 31.07; 1.17 3.70 30.84; 3.62 -0.06 30.41; 1.99 5.06 30.12; 1.35 2.29 29.82; 4.24 0.45 28.86; 0.33 1.82 28.49; 4.28 3.22 28.12; 1.37 1.32 27.18; 1.99 4.19 26.81; 3.64 3.70 26.58; 1.18 -0.07 26.13; 4.45 5.10 25.90; 3.83 2.32 25.53; 1.81 0.42 24.59; 2.79 1.82 24.22; 1.77 3.20 23.87; 3.81 1.35 22.89; 4.42 4.19 22.58; 1.14 3.71 22.33; 3.62 5.58 21.88; 1.95 5.11 21.68; 1.29 2.34 21.25; 4.28 0.37 20.33; 0.26 1.82 19.95; 4.01 3.08 19.62; 1.19 1.55 18.52; 1.88 4.49 18.63; 3.43 3.85 18.20; 1.25 0.09 17.49; 4.41 5.14 17.43; 3.29 2.98 16.61; 2.81 1.66 6.12; 0.37 3.07 6.00; 4.41 1.66 8.40; 1.95 3.07 8.37; 1.09 1.66 10.68; 3.55 3.07 10.70; 2.66 1.68 13.01; 0.20 3.07 12.99; 4.30 1.73 15.27; 1.78 3.06 15.32; 2.81 4.48 6.12; 0.37 0.24 6.00; 4.41 4.48 8.40; 1.95 0.25 8.37; 1.09 4.48 10.69; 3.55 0.25 10.69; 2.67 4.48 13.01; 0.18 0.24 12.99; 4.32 4.44 15.34; 1.79 0.26 15.12"}, "run_times": ["structure search with the learned potential PET-MAD and D3 (65 atoms): 289 s on 16 vCPUs (AMD EPYC).", "r²SCAN+rVV10 relaxation of the stack in our DFT code (65 atoms): 147 s on 16 vCPUs (AMD EPYC).", "r²SCAN+rVV10 gating of the stack with frozen ions in our DFT code, 2 runs (65 atoms): 228 to 247 s each on 16 vCPUs (AMD EPYC).", "r²SCAN+rVV10 dielectric response of the bulk crystal in our DFT code (9 atoms): 50 s on 16 vCPUs (AMD EPYC)."]}